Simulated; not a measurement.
{"formula": "MgTiO3", "space_group": "R-3", "property": "relaxed structure and ground state", "method": {"name": "r²SCAN", "program": "dft", "in_general": "The crystal is relaxed with density functional theory in a plane-wave PAW code, using r²SCAN, a meta-GGA functional, with spin. DFT starts from a learned potential's guess (PET-MAD or PET-OMat) where that lies near the starting structure, and from the starting structure too where the guess goes far. A few collinear magnetic orders are tried wherever a moment survives, and the relaxation keeps the starting symmetry unless such an order lowers it. All this is at 0 K, for perfectly ordered crystals, without zero-point energy, spin–orbit coupling, a Hubbard U or long-range dispersion forces."}, "structure": {"cell": {"a": 5.054, "c": 13.879}, "sites": [["Mg", "6c", 0, 0, 0.1454], ["Ti", "6c", 0, 0, 0.356], ["O", "18f", 0.0177, 0.3717, 0.92]], "relaxed_in": "r²SCAN", "starting_structure": "a measured one from the Crystallography Open Database", "before_relaxation": {"space_group": "R-3", "cell": {"a": 5.054, "c": 13.898}, "sites": [["Mg", "6c", 0, 0, 0.1444], ["Ti", "6c", 0, 0, 0.355], ["O", "18f", 0.0174, 0.3726, 0.9203]]}}, "values": {"volume_Å3_per_atom": 10.23, "density_g_per_cm3": 3.9, "formation_energy_eV_per_atom": -3.241, "cohesive_energy_eV_per_atom": 6.22, "band_gap_eV": 4.06, "least_direct_gap_eV": 4.07, "magnetic_order": "none"}, "measured": ["Measured at an unlisted temperature: a = 5.054 Å and c = 13.898 Å (Yamanaka, American Mineralogist, 2005; COD 9003758). The relaxed volume is 0.1% smaller. In the measured cell, the relaxed fractional coordinates put every atom within 0.02 Å of its measured place."], "notes_on_the_results": {"notes": ["Relaxed MgTiO₃: space group R-3, 10 atoms in the primitive cell, 10.23 Å³ per atom, 3.90 g/cm³", "Neighbours: Mg has 6 O (3 at 2.05 and 3 at 2.15 Å) [MgO₆ octahedron, angles 77 to 102°]. Ti has 6 O (3 at 1.86 and 3 at 2.10 Å) [TiO₆ octahedron, uneven bonds, angles 79 to 103°]. O has 2 Ti at 1.86 and 2.10 Å and 2 Mg at 2.05 and 2.15 Å. The shortest Mg–Ti distance is 2.92 Å, Mg–Mg 2.98 Å and Ti–Ti 2.98 Å.", "Formation energy: −3.241 eV per atom, from hcp Mg (space group P6_3/mmc), ω-Ti (space group P6/mmm, lower in r²SCAN than its usual form) and O₂ molecules.", "Cohesive energy: 6.22 eV per atom, from free atoms. The elements' own are Mg 1.71, Ti 4.68, O 2.84. The calculated values leave out spin–orbit coupling, which hardly changes the cohesive energy of this crystal. That estimate has only the changes in the elements' own cohesive energies.", "Magnetism: no moments survive from a start with parallel spins.", "Band gap (r²SCAN): 4.06 eV, indirect, from a point near k = (0.43, −0.41, 0.33) to a point near k = (0.17, 0.33, 0.46). At their nearest, the two edges' k-points lie 0.24 Å⁻¹ apart. The least direct gap is 4.07 eV, at a point near k = (0.02, 0.43, 0.33). Here k is in the reciprocal axes of the conventional cell."]}, "run_times": {"this_calculation": ["r²SCAN single point, 2 runs (10 atoms): 6 s (432 k-points) and 23 s (98 k-points, spin-polarised) on 4 vCPUs (Intel Xeon).", "r²SCAN relaxation (10 atoms, 98 k-points, 6 steps): 11 s on 4 vCPUs (Intel Xeon).", "r²SCAN single point with band energies, 3 runs (10 atoms, 98 k-points): from 3 s (bands at 30 k-points) to 6 s (bands at 92 k-points) on 4 vCPUs (Intel Xeon), summing to 14 s.", "Together these used 3.6 vCPU-minutes."]}}